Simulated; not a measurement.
{"formula": "MgCrO3", "space_group": "P-1", "property": "electronic permittivity and Born charges", "method": {"name": "HSE06 perturbation theory, with the ions held, on the structure from r²SCAN+U (U = 1 eV on Cr), in its magnetic order", "program": "dft", "known_error": "In our tests of HSE06 on 15 magnetic insulators, beside four in which it gave no value or didn't finish, the electronic permittivity was typically 6% from the measured one, and no crystal's mean error was much over 10%, except in two compounds of Eu, whose values were 20 and 51% too high."}, "notes": ["The indices and the reflectance, at normal incidence, hold well below the gap and above the vibrations, and the polarisability is by Clausius and Mossotti's relation. A single permittivity is a mean over directions, and the single index and the reflectance follow from the mean electronic permittivity. The principal indices are listed lowest first, and the birefringence is their spread.", "Tensors have x along a and y in the plane of a and b, and a Born tensor is that of the atom at its site's listed position, with a row for each direction of the field. An element's sites are numbered in the structure's order.", "The structure's stability wasn't tested in HSE06.", "The remaining notes are on the crystal's structure and ground state.", "r²SCAN+U can choose the wrong magnetic order, or give one to a crystal that really has none.", "With a U, an order of the d orbitals can distort a crystal far more than it really does."], "caution": "Some of these results are doubtful; see the notes after them.", "structure": {"cell": {"a": 4.911, "b": 4.977, "c": 5.337, "alpha": 92.37, "beta": 115.64, "gamma": 118.55}, "sites": [["Mg", "2i", 0.2089, 0.3492, 0.0739], ["Cr", "2i", 0.1962, 0.836, 0.5403], ["O", "2i", 0.0171, 0.9573, 0.7344], ["O", "2i", 0.2886, 0.5684, 0.7279], ["O", "2i", 0.3152, 0.7783, 0.2581]], "relaxed_in": "r²SCAN+U (U = 1 eV on Cr)", "starting_structure": "a calculated one from the Alexandria database"}, "values": {"electronic_permittivity": 4.87, "refractive_index": 2.21, "principal_refractive_indices": [1.963, 2.301, 2.336], "birefringence": 0.373, "reflectance_below_the_gap": 0.142, "electronic_polarisability_Å3_per_formula_unit": 6.6, "electronic_permittivity_tensor": [[5.32, -0.16, -0.37], [-0.16, 5.24, -0.32], [-0.37, -0.32, 4.04]], "born_charges_e": [{"site": "Mg", "mean": 2.43, "tensor": [[2.19, -0.22, -0.17], [-0.04, 2.21, -0.25], [0.03, 0, 2.89]]}, {"site": "Cr", "mean": 4.39, "tensor": [[5.3, -0.2, -0.37], [-0.17, 5.12, -0.18], [-0.52, -0.37, 2.74]]}, {"site": "O1", "mean": -2.32, "tensor": [[-3.15, 0.65, 0.55], [0.8, -1.98, 0.15], [0.55, 0.3, -1.83]]}, {"site": "O2", "mean": -2.27, "tensor": [[-1.72, 0.25, -0.53], [0.25, -3.32, 0.55], [-0.49, 0.48, -1.78]]}, {"site": "O3", "mean": -2.22, "tensor": [[-2.62, -0.48, 0.53], [-0.84, -2.03, -0.29], [0.43, -0.41, -2.02]]}]}, "ground_state": {"method": "r²SCAN+U", "program": "dft", "energy_above_hull_meV_per_atom": 68, "magnetic_order": "ferromagnetic", "kind_of_order_is_decided_in_this_method": false}, "notes_on_the_results": {"notes": ["Where the gap without exact exchange is narrow or closed, as it is here, HSE06's electronic permittivity can be far off.", "The remaining notes are on the crystal's structure and ground state.", "The crystal's relaxation began in space group R-3 with 10 atoms in the primitive cell, and didn't keep that symmetry.", "Learned potentials relaxed some other structures of this formula and put them higher, and DFT didn't calculate them, so one may still be lower.", "The magnetic order is undecided, since the lowest states are too close to rank with confidence.", "In our tests on oxides of tetravalent or pentavalent Cr, so narrow a gap in r²SCAN with a U was typically a quarter of HSE06's. So it may be several times too narrow, though the only one that we could set against measurement was too wide."]}, "run_times": {"this_property": ["HSE06 single point (10 atoms, 100 k-points, spin-polarised): 2.0 min on 16 vCPUs (Intel Xeon).", "HSE06 DFPT permittivity and Born charges with their ground state (10 atoms, 100 k-points, further k-points of its own for the field's response, spin-polarised): 5.1 min on 16 vCPUs (Intel Xeon).", "Together these used 1.9 vCPU-hours."]}}